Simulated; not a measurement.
{"formula": "PtSi3P2", "space_group": "P1", "property": "point defect", "of": {"defect": "interstitial H"}, "method": {"name": "HSE06 supercell at one k-point, with the atoms held where r²SCAN left them after a search in PBEsol, and corrected for its size", "program": "VASP 6.6.1, with our DFT code for the band gap and the permittivities, our DFT code for the step to the valence-band top, and pydefect 0.10.1 for the correction", "known_error": "Hydrogen's levels were 0.09 eV from measured ones on average in eight semiconductors. Any check of this hybrid's levels against measurement, here or in the notes, used r²SCAN's step from the supercell's highest filled level to the valence-band top. None was repeated with the hybrid's own step, which is used here. That step is calculated in our DFT code, and is taken to be the same in VASP."}, "notes": ["Charges from +1 to −1 were calculated, in a supercell of 48 atoms whose images lie 9.7 Å apart. There, at one mean-value k-point, away from Γ, VASP relaxed 14 defect structures with PBEsol, and then, with r²SCAN, the best at each charge that the defect held. A relaxation stops, often at its first step in the second functional, once it is predicted to gain under 4 meV more in the first or 8 meV in the second, and that gain is counted. One that runs out of steps may have up to 50 meV left. The size correction (after Kumagai and Oba) uses a static permittivity of 17.3 to 18.7 by axis.", "Only its likeliest places were calculated, so a lower one may have been missed. Only the nearest neighbours are listed, so longer bonds may be left out."], "structure": {"cell": {"a": 4.868, "b": 5.502, "c": 8.104, "alpha": 91.51, "beta": 93.48, "gamma": 108.03}, "sites": [["Pt", "1a", 0, 0, 0], ["Pt", "1a", 0.1471, 0.283, 0.442], ["Si", "1a", 0.2045, 0.7375, 0.8379], ["Si", "1a", 0.3245, 0.0389, 0.2457], ["Si", "1a", 0.5012, 0.3092, 0.6743], ["Si", "1a", 0.7083, 0.6155, 0.1107], ["Si", "1a", 0.8134, 0.2471, 0.1961], ["Si", "1a", 0.8156, 0.8932, 0.5152], ["P", "1a", 0.339, 0.403, 0.9203], ["P", "1a", 0.4431, 0.682, 0.3273], ["P", "1a", 0.6423, 0.9778, 0.7593], ["P", "1a", 0.9427, 0.5554, 0.6046]], "relaxed_in": "r²SCAN", "starting_structure": "a calculated one from the Materials Project"}, "values": {"host_band_gap_eV": 1.02, "stable_charges": [1, -1], "transition_levels": [{"charges": "+1/-1", "above_valence_band_eV": 0.9, "below_conduction_band_eV": 0.12}]}, "ground_state": {"method": "r²SCAN", "program": "our DFT code", "energy_above_hull_meV_per_atom": 0, "magnetic_order": "none"}, "notes_on_the_results": {"notes": ["VASP then ran HSE06 on three of the defect's structures and on the perfect cell, with the atoms held. Those are the states that were stable in r²SCAN or might become so, and the hybrid hasn't tested any other charge. The valence-band top is the perfect cell's highest level, moved by HSE06's own step from its k-point to the true top, and the gap of 1.0 eV is HSE06's by our DFT code. These values leave out spin–orbit coupling, which narrows the ground state's gap by 0.02 eV. The step from the perfect cell's highest filled level to the valence-band top is 0.50 eV, by two HSE06 runs in our DFT code on r²SCAN's structures: the perfect supercell at its one k-point, and the crystal's own cell on a k-mesh. Having only one k-point shifts that level, usually downwards through the exact exchange, and counting the step from it cancels that error.", "As the Fermi level rises through the gap, the defect's charge goes from +1 to −1. (+1/−1) lies 0.90 eV above the valence-band top and 0.12 eV below the conduction-band bottom. It takes more than one electron at once (negative U), and there the charge 0 lies 0.11 eV higher by a hydrogen-like estimate.", "Counting from the valence-band top, the study from r²SCAN's energies, in the same gap, has (+1/−1) at 0.94 eV.", "At a charge of +1, it has 1 Si at 1.58 Å and 1 Pt at 1.71 Å. At a charge of −1, it has 2 Si at 1.66 to 1.70 Å.", "The remaining notes are on the crystal's structure and ground state.", "At its size, the gap in r²SCAN is typically 20 to 40% too narrow, by our tests, and can be under half the real one."]}, "run_times": {"this_property": ["Our DFT code, r²SCAN single point (12 atoms, 48 k-points): 16 s on 4 vCPUs (AMD EPYC).", "Our DFT code, HSE06 single point with band energies (12 atoms, 80 k-points, bands at 7 k-points): 3.8 min on 16 vCPUs (AMD EPYC).", "Our DFT code, r²SCAN single point with band energies (12 atoms, 96 k-points, bands at 4 k-points): 19 s on 4 vCPUs (AMD EPYC).", "Our DFT code, r²SCAN DFPT Γ-point phonons, permittivity and Born charges with their ground state (12 atoms, 120 k-points, further k-points of its own for the field's response): 2.0 min on 16 vCPUs (AMD EPYC).", "pydefect, finite-size charge corrections, 16 runs: 2 to 3 s each on 4 vCPUs, summing to 33 s.", "Our DFT code, HSE06 single point of the perfect supercell for the step to the valence-band top (48 atoms, 1 k-point): 13 s on 16 vCPUs (Intel Xeon).", "Our DFT code, HSE06 single point with band edges for the step to the valence-band top (12 atoms, 90 k-points): 24 s on 16 vCPUs (Intel Xeon).", "Its runs, timed or not, include those on the perfect crystal, and the semilocal search for the defect's structures."]}}